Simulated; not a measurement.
{"formula": "MgCPH6Cl3", "space_group": "P1", "property": "relaxed structure and formation energy", "method": {"name": "r²SCAN+rVV10", "program": "dft", "known_error": "On molecular and organic crystals with hydrogen in our tests, none with a Hubbard U, it put 14 formation energies 0.1 eV per atom below their measured enthalpies, and made volumes 5% too small, on average. Its competing phases and elements may have used any of our builds. Put on one zero, their energies agreed within 0.13 meV per atom in nine of ten, but about one magnetic run in fifty ended in another state."}, "notes": ["DFT took every step of the relaxation. No distortion of lower symmetry was looked for, except any that an order of spins or orbitals brings, so the crystal may be unstable against one.", "The hull is built from a list of measured and predicted phases of these elements, in the same method. Most of those were relaxed by a learned potential and then loosely by DFT, which in a few left the potential's cell as it was.", "The formation energy leaves out zero-point energy, which matters with so much hydrogen.", "A label such as Mg1 counts that element's sites, in the structure's order.", "Our list of phases has no other structure of this formula, so none was compared.", "The gap in r²SCAN+rVV10 is typically 20 to 30% too narrow, by our tests."], "structure": {"cell": {"a": 6.273, "b": 7.522, "c": 8.333, "alpha": 62.39, "beta": 93.49, "gamma": 93.46}, "sites": [["Mg", "1a", 0, 0, 0], ["Mg", "1a", 0.504, 0, 0.0014], ["C", "1a", 0.2271, 0.6511, 0.5326], ["C", "1a", 0.8538, 0.3127, 0.3075], ["P", "1a", 0.2155, 0.646, 0.7478], ["P", "1a", 0.6182, 0.2854, 0.4263], ["H", "1a", 0.0216, 0.7173, 0.7652], ["H", "1a", 0.1033, 0.551, 0.5188], ["H", "1a", 0.2051, 0.8041, 0.4261], ["H", "1a", 0.2414, 0.4528, 0.8922], ["H", "1a", 0.3808, 0.7704, 0.7639], ["H", "1a", 0.3839, 0.6033, 0.522], ["H", "1a", 0.4671, 0.4258, 0.3165], ["H", "1a", 0.5227, 0.095, 0.4824], ["H", "1a", 0.6647, 0.3115, 0.5811], ["H", "1a", 0.8142, 0.2885, 0.1896], ["H", "1a", 0.922, 0.4643, 0.2634], ["H", "1a", 0.9672, 0.2026, 0.3982], ["Cl", "1a", 0.2406, 0.7089, 0.1065], ["Cl", "1a", 0.2416, 0.1491, 0.7341], ["Cl", "1a", 0.2757, 0.1384, 0.1482], ["Cl", "1a", 0.7325, 0.8665, 0.8462], ["Cl", "1a", 0.759, 0.8426, 0.2631], ["Cl", "1a", 0.7643, 0.298, 0.8776]], "relaxed_in": "r²SCAN+rVV10", "before_relaxation": {"source": "a calculated one from the Alexandria database", "space_group": "P1", "cell": {"a": 6.366, "b": 8.095, "c": 14.992, "alpha": 90.11, "beta": 91.12, "gamma": 92.62}, "sites": [["Mg", "1a", 0, 0, 0], ["Mg", "1a", 0.0248, 0.4745, 0.5065], ["Mg", "1a", 0.4994, 0.0013, 0.0009], ["Mg", "1a", 0.529, 0.4752, 0.5061], ["C", "1a", 0.2388, 0.9026, 0.2823], ["C", "1a", 0.2407, 0.422, 0.7854], ["C", "1a", 0.7422, 0.5223, 0.1226], ["C", "1a", 0.859, 0.9559, 0.6494], ["P", "1a", 0.2276, 0.5293, 0.8896], ["P", "1a", 0.2466, 0.9987, 0.3903], ["P", "1a", 0.6326, 0.9977, 0.7132], ["P", "1a", 0.7526, 0.415, 0.2268], ["H", "1a", 0.0433, 0.619, 0.8941], ["H", "1a", 0.0682, 0.093, 0.4022], ["H", "1a", 0.0958, 0.8226, 0.2758], ["H", "1a", 0.1078, 0.3317, 0.7789], ["H", "1a", 0.2303, 0.4169, 0.9619], ["H", "1a", 0.2362, 0.5107, 0.7301], ["H", "1a", 0.2382, 0.9979, 0.2303], ["H", "1a", 0.2535, 0.8798, 0.4594], ["H", "1a", 0.3772, 0.8283, 0.2753], ["H", "1a", 0.3887, 0.3579, 0.7843], ["H", "1a", 0.4034, 0.6406, 0.8999], ["H", "1a", 0.4277, 0.1049, 0.3999], ["H", "1a", 0.4883, 0.0883, 0.6623], ["H", "1a", 0.5274, 0.8499, 0.7386], ["H", "1a", 0.5786, 0.4497, 0.2796], ["H", "1a", 0.5968, 0.4816, 0.0869], ["H", "1a", 0.6866, 0.0884, 0.7919], ["H", "1a", 0.7446, 0.6565, 0.134], ["H", "1a", 0.7506, 0.2425, 0.2108], ["H", "1a", 0.8111, 0.8778, 0.5918], ["H", "1a", 0.8777, 0.4908, 0.083], ["H", "1a", 0.9321, 0.0735, 0.6267], ["H", "1a", 0.9376, 0.46, 0.276], ["H", "1a", 0.9703, 0.8908, 0.6919], ["Cl", "1a", 0.2392, 0.7822, 0.0572], ["Cl", "1a", 0.2466, 0.0085, 0.8686], ["Cl", "1a", 0.2641, 0.2028, 0.0742], ["Cl", "1a", 0.2677, 0.2548, 0.5623], ["Cl", "1a", 0.2708, 0.4804, 0.3739], ["Cl", "1a", 0.2935, 0.6776, 0.5765], ["Cl", "1a", 0.7363, 0.7979, 0.9239], ["Cl", "1a", 0.7541, 0.9827, 0.1296], ["Cl", "1a", 0.761, 0.2159, 0.9384], ["Cl", "1a", 0.7622, 0.264, 0.4301], ["Cl", "1a", 0.7797, 0.4535, 0.6337], ["Cl", "1a", 0.7877, 0.685, 0.441]]}}, "values": {"formation_energy_eV_per_atom": -0.797, "energy_above_hull_meV_per_atom": 0, "cohesive_energy_eV_per_atom": 3.38, "band_gap_eV": 5.39, "gap_is_direct": false, "least_direct_gap_eV": 5.4, "density_g_per_cm3": 1.72, "volume_Å3_per_atom": 14.48, "magnetic_order": "none", "dimensions_of_bonding": 1, "is_polar": true, "nearest_neighbours_Å": {"C–H": 1.09, "P–H": 1.39, "H–Cl": 2.35, "Mg–Cl": 2.48}, "neighbours": {"Mg1 and Mg2": "6 Cl at 2.48 to 2.53 Å [MgCl₆ octahedron, angles 83 to 96°]", "C1 and C2": "3 H at 1.09 Å and 1 P at 1.78 Å", "P1 and P2": "3 H at 1.39 to 1.40 Å and 1 C at 1.78 Å", "H1, H4, H5, H7, H8 and H9": "1 P at 1.39 to 1.40 Å", "H2, H3, H6, H10, H11 and H12": "1 C at 1.09 Å", "Cl1, Cl3 and Cl6": "1 H at 2.35 to 2.49 Å and 2 Mg at 2.49 to 2.53 Å (Mg–Cl–Mg 76 to 78°)", "Cl2 and Cl5": "2 Mg at 2.48 to 2.53 Å (77° apart)", "Cl4": "2 H at 2.44 and 2.47 Å and 2 Mg at 2.49 and 2.52 Å (Mg–Cl–Mg 77°)"}, "shortest_distances_of_other_pairs_Å": {"Mg–Mg": 3.11}, "lowest_mixture_of_other_formulas": [{"formula": "PH4Cl", "space_group": "P4/nmm", "share_of_atoms": 0.375, "formation_energy_eV_per_atom": -0.321, "structure_is_by_analogy": true}, {"formula": "C4H12PCl", "space_group": "P6_3mc", "share_of_atoms": 0.375, "formation_energy_eV_per_atom": -0.318, "structure_is_by_analogy": true}, {"formula": "MgCl2", "space_group": "R-3m", "share_of_atoms": 0.25, "formation_energy_eV_per_atom": -2.229, "structure_is_from": "the Materials Project"}], "energy_above_that_mixture_meV_per_atom": 0}, "notes_on_the_results": {"notes": ["The crystal's relaxation began in space group P1 with 48 atoms in the primitive cell, and ended within 0.03 Å of a smaller cell in that group.", "Through its 6 Cl, each Mg shares faces with 2 Mg. That count leaves out C and P.", "The strongest bonds, judged by their lengths, form chains and separate CH₆P groups, and the shortest contact between those is H–Cl at 2.35 Å. Between atoms other than H it is P–Cl at 3.23 Å.", "The formation energy is relative to hcp Mg, graphite, black P (measured enthalpies usually start from red P or else from white P, which lies higher), H₂ molecules and Cl₂ molecules.", "No moments survive from a start with parallel spins.", "The band gap is indirect, from the zone-boundary point k = (0, 0, 0.5) to Γ. The least direct gap lies at Γ. Here k is in the reciprocal axes of the conventional cell."]}, "run_times": {"relaxation_and_ground_state": ["The learned potential PET-MAD, first guess at the structure, which DFT may not use (48 atoms): 30 s on 4 vCPUs (AMD EPYC).", "r²SCAN+rVV10 single point, 3 runs (spin-polarised): from 22 s (24 atoms, 36 k-points) to 49 s (48 atoms, 18 k-points) on 16 vCPUs (Intel Xeon), summing to 1.7 min.", "r²SCAN+rVV10 relaxation, 9 runs: from 12 s (24 atoms, 36 k-points, 2 steps) to 1.7 min (48 atoms, 18 k-points, 14 steps) on 16 vCPUs, summing to 6.6 min.", "r²SCAN+rVV10 single point with band energies, 2 runs (24 atoms, 36 k-points): 16 s (bands at 29 k-points) and 19 s (bands at 112 k-points) on 16 vCPUs (Intel Xeon).", "Together these used 2.4 vCPU-hours."]}}